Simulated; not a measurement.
{"formula": "Ba3As2P4O16", "space_group": "C2/c", "property": "refractive index and optical absorption", "method": {"name": "r²SCAN by independent particles, moved to HSE06's gap, without excitons, local fields, phonons or spin–orbit coupling", "program": "dft", "known_error": "In our tests on 54 crystals with direct gaps over 1.2 eV, it missed the refractive index measured below the gap by 3% on average, while Abbe numbers were about a quarter too high, and absorption near the edge was often only half the measured."}, "notes": ["The onsets share the error of HSE06's gap. In our tests on 19 crystals other than halides to which it gave over 6 eV, HSE06 missed the measured gap, mostly an edge of absorption, by 0.65 eV on average, and was usually too narrow.", "Coordinates of k are in the reciprocal axes of the conventional cell.", "The remaining notes are on the crystal's structure and ground state.", "The gap in r²SCAN is typically 20 to 30% too narrow, by our tests."], "values": {"refractive_index_at_long_wavelengths": 1.7, "electronic_permittivity": 2.89, "refractive_index_at_589_nm": 1.72, "refractive_index_at_589_nm_by_polarisation": {"at 3° from a": 1.7, "nearly perpendicular to the ab plane": 1.73, "along b": 1.73}, "birefringence_at_long_wavelengths": 0.033, "birefringence_at_589_nm": 0.037, "abbe_number": 56, "onset_of_direct_absorption_at_1_per_μm_eV": 6.19, "onset_above_band_gap_eV": 0.02, "onset_of_direct_absorption_at_10_per_μm_eV": 6.48, "direct_absorption_at_589_nm_per_μm": 0, "efficiency_of_an_ideal_solar_cell_0.5_μm_thick_by_direct_absorption_percent": 0.0}, "structure": {"cell": {"a": 20.761, "b": 8.51, "c": 8.934, "beta": 107.73}, "sites": [["Ba", "4e", 0, 0.0321, 0.25], ["Ba", "8f", 0.2125, 0.0695, 0.7742], ["As", "8f", 0.0946, 0.4818, 0.6779], ["P", "8f", 0.1185, 0.2011, 0.0099], ["P", "8f", 0.1413, 0.3057, 0.4436], ["O", "8f", 0.0657, 0.2972, 0.3834], ["O", "8f", 0.0838, 0.07, 0.072], ["O", "8f", 0.0844, 0.3641, 0.0389], ["O", "8f", 0.1027, 0.1924, 0.8319], ["O", "8f", 0.163, 0.381, 0.6169], ["O", "8f", 0.1647, 0.4337, 0.339], ["O", "8f", 0.1823, 0.1588, 0.4561], ["O", "8f", 0.1945, 0.2054, 0.0928]], "relaxed_in": "r²SCAN", "starting_structure": "a guess, made by putting other elements into another crystal's structure, and relaxing or resizing it with learned potentials"}, "ground_state": {"method": "r²SCAN", "program": "dft", "energy_above_hull_meV_per_atom": 0, "magnetic_order": "none"}, "notes_on_the_results": {"notes": ["Every transition is moved up by 1.15 eV, which makes the least direct gap 6.17 eV, as in HSE06. That is also its band gap.", "The transition across r²SCAN's least direct gap, at the zone-boundary point k = (0.5, 0.5, 0), is weak: its Kane energy 2|p|²/m is 0.11 eV, as a mean over polarisations. The first transition at that point whose mean Kane energy is 1 eV or more lies 1.06 eV higher.", "Some polarisation reaches 1 per μm at 6.17 eV, and at 6.55 eV all of them do, a spread of 0.37 eV. The first polarisation lies along b and the last at 8° from a, 90° apart.", "Up to 13 eV, the mean ε₂, smoothed by 0.1 eV, has peaks of 1.9 at 7.5 eV, 2.7 at 8.9 eV and 3.2 at 12.3 eV."]}, "run_times": {"this_property": ["HSE06 single point with band energies (50 atoms, 9 k-points, bands at 7 k-points): 79 s on 16 vCPUs (AMD EPYC).", "r²SCAN single point with independent-particle optics (50 atoms, 30 k-points, 362 bands, k·p interpolation between the k-points): 80 s on 16 vCPUs (AMD EPYC).", "r²SCAN single point with independent-particle optics (50 atoms, 30 k-points, 1 k-point for the optics, 127 empty bands): 48 s on 16 vCPUs (AMD EPYC).", "Together these used 55 vCPU-minutes."]}}